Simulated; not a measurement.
{"material": "amorphous SiO₂/largely crystalline HfO₂ with an oxide layer of 50% Lu and 50% Nd", "family": "dipole layers between amorphous silica and largely crystalline hafnia", "design": {"dopant": "Lu", "codopant": "Nd", "share": 50}, "added_cations_1e14_per_cm2": {"Lu": 3.63, "Nd": 3.63}, "method": "Learned potentials made this structure. NEP89 quenched the two films, and PET-MAD relaxed them, and then, with every mass set to 25 u, melted the middle of the stack at 5000 K, held it at 3200 K for 4.5 ps, cooled it to 1400 K in 9 ps and then to 100 K, and relaxed it. r²SCAN in our DFT code at 500 eV (PAW, Γ point, dipole correction) then relaxed it for up to 12 steps, towards 0.12 eV/Å. Atoms tagged 0 stayed where the potentials put them, and those tagged 2 moved as one body. The undoped stacks' and crystalline oxides' values were calculated beforehand in our DFT code, with the same PAW files. A threshold shift is the vacuum step of a blank, which is the same stack with a layer of HfO₂, less this stack's. The learned potential is poor for open 4f shells, so it melted La in place of Nd, and only the DFT relaxation tells the two apart. There Nd is trivalent, with its 4f electrons held in the core, so their levels are left out of the gap.", "check_against_measurements": "This method missed its check: for six elements, differences between mean shifts were 0.32 V off, where 0.25 was allowed and predicting no change gives 0.44. That supports a large change's direction, and not its size. The other quantities are unchecked. No measured shift was compared for Lu. No measured shift was compared for Nd.", "limits": "There is no silicon channel, gate metal or fixed charge, and the layer was put at the interface by hand. The potentials have no explicit long-range electrostatics. PET-MAD's energies favour large dipoles more than r²SCAN's do, so it probably exaggerates differences between layers. The slab's free faces can set its gap. The melt's height is fixed by an assumed volume for each oxide, which the added thickness mostly repeats.", "note": "This is one small glass. Its step scatters from glass to glass by 0.6 to 1.2 V, depending on the layer, so only the mean of many is a prediction. A state's shares are as our DFT code divides it among the atoms, and another division would give other shares.", "caution": "Some of these results are doubtful; see the notes after them.", "zero_of_the_shifts": "The blank only adds HfO₂ to HfO₂, which should shift nothing, yet its vacuum step lies 0.26 ± 0.05 V from that of the stack with no layer, for an unknown cause. So the zero of these shifts is unsure by about that much, and those from the blank were mostly more negative than the measured ones.", "threshold_shift_of_all_cells_V": {"mean": -0.295, "standard_error": 0.064, "cells": 128, "mean_from_the_stack_with_no_layer": -0.03}, "r2SCAN": {"vacuum_step_hafnia_less_silica_eV": -1.329, "slab_gap_eV": 3.821, "highest_filled_state_shares": {"Si": 0.02, "O": 0.91, "Hf": 0.02, "Nd": 0.0, "Lu": 0.05}, "lowest_empty_state_shares": {"Si": 0.02, "O": 0.48, "Hf": 0.03, "Nd": 0.29, "Lu": 0.19}, "threshold_shift_V": -0.179, "largest_force_left_eV_per_angstrom": 0.1, "dopants": {"Lu": {"effective_coordination_number": 4.98, "oxygen_bond_angstrom": 2.181, "share_of_its_oxygens_on_Si": 0.35, "share_of_its_oxygens_on_Hf": 0.53}, "Nd": {"effective_coordination_number": 5.29, "oxygen_bond_angstrom": 2.376, "share_of_its_oxygens_on_Si": 0.44, "share_of_its_oxygens_on_Hf": 0.44}}, "Si_O_Si_bridges": 43, "oxygens_on_one_Si": 10, "O_O_bonds": 0}, "structure_from_the_learned_potentials": {"cell_angstrom": [10.5, 10.5, 29.0], "elements": "Si O O O O O O Si O Si O O Si O Si Si O O O O O O O Si O Si Si Si O Si O O Si O Si O O O Si Si O O O O O O Si Si O O O O O O Si Si O O O O O Si Si O O O O Si O Si O Si O Hf Hf O Hf Hf Hf O O Hf Hf O O Hf Hf O Hf O O O O O O O Hf O Hf Hf O O O Hf O O O O O O Hf O O Hf O O O Hf O O O Hf O O O Hf O Hf O O O O O O O Hf Hf O Hf Hf O O O O Nd Nd O O O O Lu O Nd O O Lu O O Lu O O Nd Lu O", "tags": "00010101010100010110011010101001110000010110100111100011001011001011111012222121222122121121212221111221221122111111122222211221112121211221211111111111111111111111", "positions_angstrom": [[4.192, 7.309, 6.147], [10.113, 2.678, 6.823], [5.676, 0.878, 5.025], [4.523, 4.782, 11.88], [7.445, 2.252, 6.531], [5.652, 3.779, 14.056], [2.158, 2.069, 6.302], [4.808, 8.78, 11.885], [2.629, 6.923, 5.92], [9.114, 9.829, 16.496], [1.363, 6.406, 8.248], [2.451, 5.726, 10.536], [7.486, 5.762, 8.481], [6.693, 7.176, 8.368], [5.198, 10.013, 5.844], [8.519, 0.273, 9.698], [8.448, 8.192, 6.281], [7.778, 5.478, 10.044], [4.534, 7.832, 16.429], [10.499, 6.681, 5.88], [5.989, 3.708, 5.157], [3.764, 3.434, 9.825], [0.898, 7.963, 10.2], [3.377, 1.341, 7.097], [0.601, 9.008, 12.533], [1.363, 6.176, 6.62], [2.058, 9.529, 13.049], [5.959, 2.256, 5.907], [5.637, 10.163, 12.329], [1.162, 3.162, 6.983], [6.44, 9.789, 6.865], [8.69, 5.151, 12.45], [1.145, 6.397, 9.831], [9.754, 10.143, 10.591], [8.837, 1.728, 7.128], [5.156, 6.067, 5.788], [8.263, 9.516, 8.684], [6.666, 4.734, 7.527], [5.213, 7.354, 8.985], [1.89, 2.127, 12.568], [4.788, 8.552, 5.241], [3.196, 2.963, 13.204], [4.835, 5.851, 9.495], [4.737, 2.256, 7.007], [7.366, 0.733, 10.734], [1.644, 3.34, 8.539], [6.424, 5.077, 5.933], [6.498, 1.043, 12.074], [5.213, 7.848, 13.135], [0.666, 2.934, 13.23], [7.89, 0.234, 15.949], [8.926, 6.031, 7.798], [8.643, 1.626, 8.735], [3.774, 10.405, 6.513], [4.756, 3.447, 12.764], [8.96, 5.95, 11.096], [4.245, 7.67, 7.745], [7.83, 5.786, 5.433], [5.118, 8.326, 10.316], [1.404, 4.589, 6.297], [2.423, 9.016, 14.527], [10.296, 8.693, 11.149], [8.938, 6.659, 6.287], [8.978, 0.225, 6.515], [1.968, 0.66, 13.248], [2.813, 1.052, 8.595], [10.383, 5.549, 10.387], [2.539, 2.412, 9.518], [1.896, 2.013, 10.951], [3.874, 4.955, 10.41], [7.365, 1.461, 13.362], [8.029, 9.513, 7.073], [9.545, 2.057, 18.283], [9.576, 1.456, 23.548], [4.328, 9.289, 22.447], [0.829, 7.85, 23.972], [6.077, 1.454, 23.549], [0.897, 3.0, 18.407], [9.576, 6.705, 23.547], [4.238, 9.514, 20.216], [2.578, 8.172, 22.155], [7.826, 9.292, 22.45], [2.577, 6.702, 23.544], [4.373, 6.827, 20.022], [0.824, 5.409, 23.914], [0.827, 4.038, 22.446], [9.608, 5.701, 19.909], [7.822, 5.412, 23.921], [2.594, 0.388, 19.792], [9.268, 9.825, 18.209], [7.828, 2.604, 23.974], [9.662, 4.652, 18.129], [6.077, 2.924, 22.159], [0.802, 9.566, 20.186], [7.828, 7.853, 23.975], [4.326, 7.85, 23.973], [7.826, 4.042, 22.449], [2.653, 1.696, 18.186], [7.753, 8.313, 18.734], [6.104, 0.516, 19.811], [7.803, 1.643, 20.024], [2.577, 2.922, 22.154], [4.325, 2.601, 23.973], [4.431, 8.242, 18.527], [7.822, 0.163, 23.923], [9.565, 0.203, 21.963], [6.189, 7.054, 18.243], [6.145, 1.909, 18.177], [0.829, 2.6, 23.972], [2.572, 0.198, 21.962], [2.616, 5.647, 19.846], [2.579, 4.306, 18.349], [8.38, 8.269, 16.422], [4.312, 3.046, 18.567], [4.409, 3.27, 16.539], [0.92, 6.817, 20.073], [0.654, 7.445, 16.67], [0.828, 9.288, 22.446], [9.576, 8.177, 22.159], [6.072, 0.202, 21.963], [0.824, 0.16, 23.916], [4.327, 4.04, 22.446], [2.574, 5.448, 21.961], [3.11, 5.513, 15.211], [4.36, 0.311, 15.603], [6.077, 6.702, 23.548], [6.071, 5.451, 21.961], [6.098, 5.716, 19.884], [0.867, 1.585, 19.942], [0.778, 4.292, 20.252], [4.327, 0.159, 23.918], [1.205, 2.558, 16.362], [6.078, 8.175, 22.159], [4.312, 4.294, 20.309], [9.565, 5.452, 21.962], [7.842, 3.186, 18.397], [9.538, 0.607, 19.829], [9.577, 2.926, 22.159], [2.577, 1.453, 23.546], [0.916, 8.191, 18.589], [4.327, 5.408, 23.917], [9.524, 7.251, 18.55], [7.887, 4.321, 20.176], [4.347, 1.55, 20.028], [5.763, 9.145, 15.0], [8.859, 3.511, 13.895], [6.077, 9.6, 18.331], [7.788, 6.856, 20.203], [7.819, 9.599, 20.322], [10.31, 4.956, 15.081], [2.544, 7.38, 15.829], [7.625, 3.68, 16.324], [5.284, 5.229, 16.015], [3.211, 9.165, 11.957], [9.078, 7.6, 11.33], [9.515, 6.237, 16.545], [2.519, 9.61, 18.064], [2.663, 7.09, 18.24], [1.674, 3.986, 14.934], [0.133, 10.166, 16.086], [5.963, 4.453, 18.331], [6.129, 1.859, 15.659], [2.171, 0.514, 16.23], [5.392, 2.24, 11.87]]}, "structure_after_r2SCAN": {"cell_angstrom": [10.5, 10.5, 29.0], "elements": "Si O O O O O O Si O Si O O Si O Si Si O O O O O O O Si O Si Si Si O Si O O Si O Si O O O Si Si O O O O O O Si Si O O O O O O Si Si O O O O O Si Si O O O O Si O Si O Si O Hf Hf O Hf Hf Hf O O Hf Hf O O Hf Hf O Hf O O O O O O O Hf O Hf Hf O O O Hf O O O O O O Hf O O Hf O O O Hf O O O Hf O O O Hf O Hf O O O O O O O Hf Hf O Hf Hf O O O O Nd Nd O O O O Lu O Nd O O Lu O O Lu O O Nd Lu O", "tags": "00010101010100010110011010101001110000010110100111100011001011001011111012222121222122121121212221111221221122111111122222211221112121211221211111111111111111111111", "positions_angstrom": [[4.192, 7.309, 6.147], [10.113, 2.678, 6.823], [5.676, 0.878, 5.025], [4.477, 4.771, 11.847], [7.445, 2.252, 6.531], [5.618, 3.614, 13.878], [2.158, 2.069, 6.302], [4.809, 8.74, 11.829], [2.629, 6.923, 5.92], [8.979, 9.515, 16.098], [1.363, 6.406, 8.248], [2.406, 5.778, 10.548], [7.486, 5.762, 8.481], [6.693, 7.176, 8.368], [5.198, 10.013, 5.844], [8.478, 0.272, 9.677], [8.448, 8.192, 6.281], [7.752, 5.444, 10.037], [4.51, 7.419, 16.108], [10.499, 6.681, 5.88], [5.989, 3.708, 5.157], [3.699, 3.448, 9.849], [0.766, 7.972, 10.108], [3.377, 1.341, 7.097], [0.552, 8.938, 12.448], [1.363, 6.176, 6.62], [2.035, 9.389, 12.904], [5.959, 2.256, 5.907], [5.602, 10.127, 12.307], [1.162, 3.162, 6.983], [6.44, 9.789, 6.865], [8.652, 5.085, 12.458], [1.087, 6.403, 9.821], [9.662, 10.151, 10.631], [8.837, 1.728, 7.128], [5.156, 6.067, 5.788], [8.263, 9.516, 8.684], [6.666, 4.734, 7.527], [5.213, 7.354, 8.985], [1.86, 1.951, 12.452], [4.788, 8.552, 5.241], [3.146, 2.836, 13.033], [4.796, 5.858, 9.48], [4.737, 2.256, 7.007], [7.226, 0.677, 10.587], [1.644, 3.34, 8.539], [6.424, 5.077, 5.933], [6.421, 0.998, 11.941], [5.221, 7.742, 13.002], [0.609, 2.707, 13.087], [7.706, -0.117, 15.578], [8.926, 6.031, 7.798], [8.643, 1.626, 8.735], [3.774, 10.405, 6.513], [4.687, 3.367, 12.604], [8.914, 5.902, 11.115], [4.245, 7.67, 7.745], [7.83, 5.786, 5.433], [5.153, 8.359, 10.262], [1.404, 4.589, 6.297], [2.348, 8.821, 14.363], [10.187, 8.664, 11.103], [8.938, 6.659, 6.287], [8.978, 0.225, 6.515], [2.015, 0.514, 13.19], [2.813, 1.052, 8.595], [10.346, 5.537, 10.393], [2.524, 2.393, 9.499], [1.843, 1.848, 10.853], [3.814, 4.987, 10.391], [7.354, 1.476, 13.156], [8.029, 9.513, 7.073], [9.453, 1.662, 17.9], [9.482, 1.021, 23.127], [4.234, 8.855, 22.026], [0.735, 7.416, 23.551], [5.983, 1.02, 23.128], [0.803, 2.577, 18.043], [9.482, 6.271, 23.126], [4.146, 9.092, 19.816], [2.484, 7.738, 21.734], [7.732, 8.858, 22.03], [2.483, 6.267, 23.123], [4.307, 6.395, 19.632], [0.73, 4.975, 23.493], [0.733, 3.604, 22.025], [9.526, 5.309, 19.507], [7.728, 4.977, 23.5], [2.516, -0.026, 19.392], [9.128, 9.467, 17.798], [7.734, 2.17, 23.554], [9.538, 4.283, 17.745], [5.983, 2.49, 21.738], [0.699, 9.151, 19.784], [7.734, 7.419, 23.554], [4.232, 7.416, 23.552], [7.732, 3.607, 22.028], [2.576, 1.304, 17.828], [7.677, 7.912, 18.348], [6.028, 0.119, 19.383], [7.703, 1.246, 19.618], [2.483, 2.488, 21.733], [4.231, 2.166, 23.552], [4.365, 7.816, 18.17], [7.728, -0.272, 23.502], [9.471, -0.232, 21.543], [6.142, 6.622, 17.848], [6.065, 1.522, 17.738], [0.735, 2.166, 23.551], [2.478, -0.237, 21.541], [2.534, 5.226, 19.433], [2.458, 3.921, 17.916], [8.239, 7.938, 16.022], [4.221, 2.63, 18.145], [4.24, 2.936, 16.139], [0.844, 6.391, 19.675], [0.574, 7.161, 16.29], [0.734, 8.854, 22.026], [9.482, 7.742, 21.738], [5.978, -0.233, 21.542], [0.73, -0.275, 23.495], [4.233, 3.605, 22.025], [2.48, 5.013, 21.541], [3.145, 5.246, 14.88], [4.386, -0.022, 15.372], [5.983, 6.268, 23.127], [5.977, 5.016, 21.54], [6.035, 5.292, 19.482], [0.78, 1.156, 19.554], [0.686, 3.871, 19.848], [4.233, -0.275, 23.498], [1.098, 2.138, 16.043], [5.984, 7.741, 21.739], [4.211, 3.861, 19.883], [9.471, 5.017, 21.541], [7.776, 2.808, 17.984], [9.438, 0.208, 19.429], [9.483, 2.492, 21.738], [2.483, 1.018, 23.125], [0.857, 7.79, 18.217], [4.233, 4.974, 23.496], [9.454, 6.89, 18.175], [7.789, 3.909, 19.771], [4.28, 1.125, 19.618], [5.86, 8.828, 14.933], [8.907, 3.287, 13.748], [5.995, 9.179, 17.919], [7.71, 6.452, 19.818], [7.733, 9.196, 19.916], [10.419, 4.658, 14.887], [2.508, 7.069, 15.499], [7.612, 3.365, 15.928], [5.244, 4.944, 15.755], [3.194, 9.06, 11.826], [8.994, 7.56, 11.338], [9.442, 5.937, 16.164], [2.428, 9.205, 17.667], [2.596, 6.685, 17.858], [1.764, 3.673, 14.802], [-0.033, 9.883, 15.657], [5.875, 4.046, 17.918], [6.002, 1.61, 15.277], [2.115, 0.142, 15.848], [5.295, 2.161, 11.697]]}, "notes_on_the_results": {"known_limit": "Where our DFT code holds a lanthanide's 4f shell in the core, it uses pslibrary's PAW files with an added f projector. That projector was set by agreement with VASP, so a repeat in VASP isn't wholly independent. "}, "run_times": ["melt and quench of 2 cells with the learned potential PET-MAD, 64 runs (164 atoms): 2,451 to 6,297 s each on 4 vCPUs (AMD EPYC, Intel Xeon).", "r²SCAN relaxation in our DFT code, 128 runs (164 atoms): 128 to 1,250 s each on 16 vCPUs (AMD EPYC, Intel Xeon).", "HSE06 single point in our DFT code, 4 runs (164 atoms): 422 to 1,020 s each on 16 vCPUs (AMD EPYC, Intel Xeon)."]}